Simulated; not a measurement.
{"material": "amorphous B₄₈N₃₉C₈H₅ at 3.013 g/cm³", "nominal_atomic_percent": {"B": 48.0, "C": 8.0, "H": 5.0, "N": 39.0}, "how_its_cells_were_made": "Learned potentials (NEPs) cooled 6 melts of about 103 atoms (starting temperature 4000 K) at 8.8 to 140 K/ps, at the stated density. Of several coolings of each, the amorphous one of lowest energy was annealed by the learned potential PET-MAD. The amorphous ones were 6 from NEP89. VASP, in r²SCAN+rVV10 without spin, then relaxed each glass's atoms at 0 K. Springs hindered gas molecules from forming while it was hot. The density is an input. So fast a quench leaves far more dangling bonds than a real film has, and the composition may really crystallise or unmix.", "cell": "Number 2 of 6. One cell's values scatter about the glass's.", "atoms_in_the_cell": {"B": 49, "C": 8, "H": 5, "N": 40}, "structure": {"method": "A learned potential's quench, last relaxed in r²SCAN+rVV10 by our DFT code.", "cubic_cell_side_angstrom": 8.691, "positions_angstrom": {"B": [[3.35, 6.5, 3.46], [1.26, 7.1, 0.69], [7.71, 6.01, 4.5], [8.64, 3.74, 5.56], [0.48, 6.15, 6.45], [7.7, 6.53, 1.54], [7.64, 3.24, 7.71], [3.74, 3.98, 0.61], [4.53, 4.43, 4.21], [6.81, 5.21, 6.62], [0.24, 0.81, 2.47], [6.12, 3.41, 1.24], [3.0, 5.71, 5.6], [5.43, 0.68, 5.1], [7.48, 0.76, 6.55], [2.0, 4.97, 1.73], [5.37, 7.62, 0.8], [4.36, 4.1, 6.94], [1.86, 8.18, 8.03], [3.33, 1.94, 3.47], [7.75, 1.48, 4.53], [4.3, 1.17, 1.32], [5.46, 8.24, 7.22], [8.66, 0.27, 0.88], [5.66, 5.44, 0.18], [1.02, 0.09, 4.92], [2.43, 3.41, 5.34], [5.44, 6.63, 4.81], [3.44, 8.03, 5.44], [2.05, 2.23, 1.41], [6.08, 2.87, 5.76], [4.44, 5.17, 2.44], [0.14, 5.03, 8.56], [7.11, 8.14, 3.59], [6.52, 1.05, 1.92], [4.78, 8.57, 3.32], [2.47, 0.1, 3.01], [0.85, 3.16, 3.3], [4.33, 1.55, 7.13], [3.44, 3.55, 3.03], [7.53, 7.16, 8.18], [5.0, 2.51, 3.29], [7.1, 3.57, 3.58], [1.14, 5.43, 4.02], [8.19, 4.89, 1.99], [7.11, 1.68, 8.34], [4.66, 6.51, 7.18], [2.33, 5.25, 7.97], [1.48, 3.04, 7.66]], "C": [[1.48, 7.34, 6.74], [4.44, 7.57, 8.28], [7.86, 6.86, 3.18], [5.45, 5.23, 7.39], [3.28, 8.44, 8.28], [1.01, 0.74, 8.39], [1.99, 1.85, 8.59], [5.01, 4.55, 1.17]], "H": [[0.05, 2.65, 1.46], [1.69, 7.46, 1.74], [0.21, 7.17, 3.09], [0.49, 0.94, 7.46], [3.35, 6.6, 1.32]], "N": [[8.06, 5.87, 7.49], [6.45, 6.64, 0.65], [1.33, 3.22, 6.2], [7.27, 0.85, 0.74], [1.48, 5.6, 0.41], [4.58, 1.28, 3.98], [6.57, 1.51, 5.49], [6.64, 5.96, 5.33], [2.99, 1.23, 2.15], [4.58, 0.34, 6.27], [2.78, 3.6, 1.64], [6.58, 2.97, 8.6], [0.2, 5.33, 5.14], [8.33, 3.02, 4.25], [0.72, 2.27, 2.13], [4.87, 2.74, 6.69], [0.26, 3.65, 8.3], [4.79, 5.83, 3.71], [0.84, 4.72, 2.74], [2.29, 2.97, 3.96], [8.52, 0.6, 5.45], [1.2, 0.25, 3.51], [2.05, 5.92, 6.75], [6.85, 8.2, 7.22], [2.35, 5.94, 4.31], [7.31, 3.72, 6.35], [3.21, 4.16, 7.99], [2.02, 8.13, 5.7], [5.84, 8.05, 4.3], [3.64, 4.32, 5.53], [8.52, 7.44, 0.63], [3.48, 7.98, 3.73], [7.48, 0.82, 3.15], [5.13, 8.62, 1.83], [3.16, 5.95, 2.08], [7.2, 3.9, 2.23], [3.63, 1.18, 8.48], [4.15, 6.74, 5.8], [5.78, 3.46, 4.27], [5.47, 2.17, 1.9]]}}, "density": {"method": "It's an input.", "g_per_cm3": 3.01}, "pressure": {"method": "The static pressure at that density, in r²SCAN+rVV10 by our DFT code.", "known_error": "It was within 1.5 GPa of VASP's in 19 films. It depends on the quench, and isn't a prediction of a deposited film's stress.", "caution": "Some of these results are doubtful; see the notes after them.", "gpa": 16.3, "notes_on_the_results": {"caution": ["At this density the quenched network is strongly compressed, so the values below aren't those of a film that is free of stress."]}}, "thermal_conductivity": {"method": "Calculated by the harmonic theory of Allen and Feldman, in r²SCAN+rVV10 without spin, by our plane-wave PAW DFT code. That relaxed the cell's atoms again at its volume, to 0.003 eV/Å, and found its force constants by perturbation theory, at 500 eV and the k-point (¼, ¼, ¼). They were interpolated to 4×4×4 wavevectors, with the long-ranged forces of the Born charges. A mode's diffusivity sums its couplings to the others by the heat flux, and we gave that sum's delta function a Gaussian's standard deviation of 2.7 meV, which is four spacings of the lower half of the modes. The modes have Bose–Einstein statistics, and the structure is frozen at every temperature. Anharmonicity, the long free paths of sound waves, any electrons' heat and a film's interfaces are left out.", "known_error": "It failed its check, and can read far too low. For 17 films of silicon nitride, silicon and carbon at room temperature, it gave a median 0.7 of the measured value, and 0.4 to 1.0 for eight in ten. It told them apart no better than one constant does. Hydrogenated silicon came out at a third of the measured value, and a bulk diamond-like carbon at under a tenth. Three carbon films read 0.8 to 1.5 at room temperature, and 0.4 to 0.9 at 100 K.", "cautions": ["Some of these results are doubtful; see the notes after them."], "at_300_k_w_per_m_k": 2.02, "along_x_y_and_z_at_300_k_w_per_m_k": [2.05, 1.85, 2.15], "by_temperature_w_per_m_k": {"100 K": 0.425, "150 K": 0.842, "200 K": 1.28, "250 K": 1.68, "300 K": 2.02, "400 K": 2.53, "500 K": 2.86, "600 K": 3.09}, "notes_on_the_results": {"cautions": ["In this cell, halving or doubling the Gaussian changes the value at 100 K by 30%."]}}, "dielectric_response": {"method": "Perturbation theory in r²SCAN+rVV10 by our DFT code, on a shifted 2×2×2 mesh, with the ions' part from the harmonic modes at Γ. One soft mode can dominate that part in a cell.", "known_error": "These weren't checked against measurements, and defect levels in a quenched cell's gap can inflate them. In 16 cells the electronic constant was a median 7% above that of a method in VASP, and the static one 11%.", "electronic_dielectric_constant": 5.84, "static_dielectric_constant": 9.62, "mean_born_charges_e": {"B": 1.86, "C": -0.94, "H": 0.13, "N": -2.11}}, "run_times": ["r²SCAN+rVV10 relaxation, perturbation theory with a field and Allen–Feldman sums in our DFT code (102 atoms): 336 s on 16 vCPUs (AMD EPYC)."]}